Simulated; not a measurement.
{"fragment": "cyclo[C(CH2CH3)(SiH3)CHCHCHCH]", "formula": "SiC7H12", "face": "NiSi(010)", "about": "Part of a network of reactions for the thermal atomic layer deposition of NiSi on itself. The slab was cut from the crystal at rev-vdW-DF2's lattice (a = 5.156, b = 3.364, c = 5.600 Å), and is 6.7 Å thick, with its lowest 40% of atoms held and Ni and Si outermost. In rev-vdW-DF2 its surface energy is 16% above that of the lowest face that was tried, (111), at chemical potentials midway between those of the film's equilibria with its two neighbouring solids. In rev-vdW-DF2's tests of this slab with Cl, CO and an adatom, a finer k-mesh than the energies' moved an energy of adsorption by up to 0.01 eV (0.9%), a wider cell (where the site was the same) by 0.05 eV (3.9%), and more held layers by 0.03 eV (2.3%), where the percentages are of those energies' mean size. Large adsorbates in the wide cell also shift the top atoms sideways, by up to 0.5 Å, which those tests don't cover. ", "method": "Plane-wave PAW DFT. rev-vdW-DF2 made the structures and vibrations, from starts that learned potentials proposed, and r²SCAN+rVV10, optB88-vdW and RPBE are single points on those structures. optB88-vdW is close kin to rev-vdW-DF2, so their agreement shows little, and RPBE has no dispersion, so it binds large fragments too weakly. A star marks what is adsorbed. Each fragment is alone in its cell on a clean face, where a film that grows is crowded and rough. Energies are electronic, with no zero-point energy unless they say so. The slab is Ni40Si40, with its lowest 32 atoms held, in a cell of 1.16 nm² by 25 Å, with a dipole correction. Its k-mesh is 2×2 shifted for structures and 3×3 shifted for energies, which are extrapolated from a Gaussian smearing of 0.2 eV. Each energy had a search for lower electronic states. rev-vdW-DF2's also tested for a magnet, and the other methods have spin only where it found one. Free molecules and solids were relaxed in rev-vdW-DF2 too, in cells and meshes of their own, and each method has one cutoff for them and the slab. Atoms count as bonded within 1.22 times the sum of their covalent radii plus 0.1 Å, and hollows of different stacking aren't told apart. Wavenumbers are with the slab held still, so by the reduced mass the stretch of a bond to one of its atoms is too low, by up to about half where that atom is much the lighter.", "search": "The learned potential PET-MAD relaxed 112 starts, which were made by bringing the free molecule down onto the face, and as that could put its centre on the slab, 72 more that were docked. It then tried 96 changes to the lowest. Another learned potential relaxed 144 more starts. DFT relaxed 4 of the proposed structures.", "known_errors": ["Against 9 binding energies of H, O and small molecules on Ru, Rh and Ir, derived from measurements, the mean absolute error was 0.33 eV (29% of the mean size) in rev-vdW-DF2, 0.49 (43%) in r²SCAN+rVV10, 0.33 (29%) in optB88-vdW and 0.29 (25%) in RPBE. In rev-vdW-DF2, all of them were too strong. RPBE's error is mostly that of NH₃ and two alkanes, which it binds too weakly or not at all. In rev-vdW-DF2, 7 differences between them of over 0.2 eV (0.61 on average) were 25% off, and 100% had the right sign. So rev-vdW-DF2 missed our pass mark (0.2 eV and 25%, with differences under 50% off and 85% right in sign). Trends between faces are barely tested. No measured case had a halogen, a precursor or a large ligand, or was on Mo or a compound.", "A random 75 early fragments were searched again, about three times as hard and from another seed. In rev-vdW-DF2 that found a state over 0.1 eV lower (3% of a mean formation energy) in 6 of them, by at most 0.8 eV. The larger ones among them had had about 50 to 65 starts on PET-MAD, where later ones have 112."], "first_starts_that_became_something_else_on_PET-MAD": {"(EtCp)* + SiH3*": 2}, "adsorption_energy_eV": {"reaction": "cyclo[C(CH2CH3)(SiH3)CHCHCHCH](g) → cyclo[C(CH2CH3)(SiH3)CHCHCHCH]*", "rev-vdW-DF2": -2.72, "r²SCAN+rVV10": -3.23, "optB88-vdW": -2.5, "RPBE": -0.92, "range": "2.31 eV, 99% of their mean size (0.73 eV without RPBE)", "signs": "agree"}, "formation_energy_eV": {"reaction": "7 CH4(g) + SiH4(g) → cyclo[C(CH2CH3)(SiH3)CHCHCHCH]* + 10 H2(g)", "rev-vdW-DF2": 4.5, "r²SCAN+rVV10": 4.94, "optB88-vdW": 4.68, "RPBE": 7.41, "range": "2.91 eV, 54% of their mean size (0.44 eV without RPBE)", "signs": "agree"}, "desorption": {"about": "Whole, by detailed balance with an ideal gas, assuming that every collision sticks with no barrier, on 15 sites a nm². It may react sooner. The adsorbate's atoms vibrate harmonically on a rigid slab, with imaginary modes and those under 50 cm⁻¹ raised to that, which understates the entropy of what is loosely bound.", "°C": [200, 300, 400], "rev-vdW-DF2_zero_point_change_on_adsorbing_eV": -0.01, "free_energy_of_adsorption_at_10_Pa_eV": {"rev-vdW-DF2": [-1.15, -0.82, -0.49], "r²SCAN+rVV10": [-1.66, -1.33, -1.0], "optB88-vdW": [-0.94, -0.6, -0.27], "RPBE": [0.65, 0.98, 1.31]}, "log10_rate_constant_per_s": {"rev-vdW-DF2": [-8.4, -3.4, 0.1], "r²SCAN+rVV10": [-13.9, -7.9, -3.7], "optB88-vdW": [-6.1, -1.5, 1.7], "RPBE": [10.7, 12.4, 13.6], "range": [24.6, 20.3, 17.3], "range_without_RPBE": [7.8, 6.4, 5.4]}}, "in_rev-vdW-DF2": {"bonded": "Si to 2 Ni; H to 1 Ni (×2); C to 1 Si (×2); C to 1 Ni (×2)", "bonds_to_the_slab_Å": {"Si9–Ni(s)": [2.3, 2.33], "H11–Ni(s)": [1.6], "H12–Ni(s)": [1.58], "C13–Si(s)": [1.95], "C15–Ni(s)": [2.23], "C17–Ni(s)": [2.14], "C19–Si(s)": [1.93]}, "own_bonds_Å": {"C1–C5": 1.53, "C5–C8": 1.56, "C8–Si9": 1.92, "Si9–H10": 1.5, "Si9–H11": 1.73, "Si9–H12": 1.69, "C8–C13": 1.56, "C13–C15": 1.51, "C15–C17": 1.39, "C8–C19": 1.55, "C17–C19": 1.53}, "bader_charge_e": -1.25, "bader_charges_e": {"C1": 0.03, "C5": 0.04, "C8": -0.6, "Si9": 2.16, "C13": -0.58, "C15": -0.11, "C17": -0.14, "C19": -0.6}, "work_function_eV": {"clean": 5.01, "with_it": 4.23}, "d_band_centre_of_the_bonded_atoms_when_clean_eV": -1.77, "largest_move_of_a_slab_atom_Å": 0.21, "wavenumbers_cm-1": "88 95 148 167 182 194 237 269 302 321 339 403 410 423 457 503 619 661 683 719 722 744 771 780 841 886 896 910 928 966 1014 1017 1028 1043 1057 1098 1111 1160 1166 1206 1255 1265 1302 1365 1405 1430 1447 1454 1531 1563 2125 2907 2933 2939 2943 2999 3007 3012 3078 3101", "poses_and_their_eV_above_it_on_the_structures_mesh": [["Si to 2 Ni; H to 1 Ni (×2); C to 1 Si (×2); C to 1 Ni (×2)", 0.0], ["Si to 2 Ni and 1 Si; H to 1 Ni (×2); C to 1 Si (×2)", 0.19]], "structure_Å": "C1 0.00 0.00 4.75; H2 -0.87 -0.60 4.44; H3 -0.08 0.17 5.83; H4 0.90 -0.61 4.59; C5 0.07 1.33 4.00; H6 0.99 1.86 4.30; H7 -0.77 1.98 4.32; C8 0.02 1.24 2.45; Si9 -1.75 0.70 1.94; H10 -2.56 0.41 3.16; H11 -2.60 2.18 1.67; H12 -1.49 -0.94 1.59; C13 0.42 2.62 1.85; H14 0.00 3.45 2.44; C15 1.94 2.60 1.93; H16 2.51 3.48 2.22; C17 2.39 1.29 2.06; H18 3.35 1.00 2.48; C19 1.20 0.35 1.94; H20 1.31 -0.61 2.46; Ni(s) -2.52 1.86 0.11; Ni(s) -1.96 -0.71 0.09; Si(s) -0.33 2.83 0.06; Ni(s) 3.05 1.92 0.12; Si(s) 1.54 0.14 0.05"}, "run_times": ["a search for a fragment's poses with the learned potential PET-MAD (100 atoms): 1,529 s on 16 vCPUs (Intel Xeon).", "relaxations with a learned potential, and not DFT (100 atoms): 28 s on one shared H100.", "rev-vdW-DF2 relaxation of a slab, 5 runs (80 to 100 atoms): 40 to 467 s each on 16 vCPUs (AMD EPYC, Intel Xeon).", "rev-vdW-DF2 single point on a slab, with a search for lower electronic states, 3 runs (80 to 100 atoms): 38 to 845 s each on 16 vCPUs (Intel Xeon).", "r²SCAN+rVV10 single point on a slab, with a search for lower electronic states, 2 runs (80 to 100 atoms): 477 to 559 s each on 16 vCPUs (Intel Xeon).", "optB88-vdW single point on a slab, with a search for lower electronic states, 2 runs (80 to 100 atoms): 35 to 192 s each on 16 vCPUs (AMD EPYC, Intel Xeon).", "RPBE single point on a slab, with a search for lower electronic states, 2 runs (80 to 100 atoms): 28 to 49 s each on 16 vCPUs (AMD EPYC).", "rev-vdW-DF2 force constants of an adsorbate by finite differences in the DFT code, 4 runs (100 atoms): 667 to 1,274 s each on 16 vCPUs (AMD EPYC, Intel Xeon)."]}